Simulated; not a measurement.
{"formula": "BaMn2As2", "space_group": "I4/mmm", "property": "relaxed structure and ground state", "method": {"name": "r²SCAN+D4", "program": "dft", "in_general": "The crystal is relaxed with density functional theory in a plane-wave PAW code, using r²SCAN+D4, with spin. That is r²SCAN, a meta-GGA functional, with the D4 correction for dispersion forces. DFT starts from a learned potential's guess (PET-MAD or PET-OMat) where that lies near the starting structure, and from the starting structure too where the guess goes far. A few collinear magnetic orders are tried wherever a moment survives, and the relaxation keeps the starting symmetry unless such an order lowers it. All this is at 0 K, for perfectly ordered crystals, without zero-point energy, spin–orbit coupling or a Hubbard U. D4 adds an attraction between pairs of atoms, whose strength goes by their elements, their numbers of neighbours and their estimated charges, and a term for triples. For many elements the pairs' strength can change abruptly with the number of neighbours, which put steps of up to 40 meV per atom in the energies of their measured crystals as we scaled the cells. Such steps turned up with Be, Na, Mg, K, Ca, Cr, Mn, Fe, Co, Ni, Rb, Sr, Tc, Ru, Pd, In, Sn, Cs, Ba, Eu, Re, Os, Tl and Pb, though seldom with some of them. Smaller ones, of up to about 7 meV per atom, also turned up with some of the other elements, most often Mo and W."}, "notes": ["The dispersion term of r²SCAN+D4 can change abruptly with an atom's number of neighbours. As we scaled measured crystals' cells, this put steps of up to 36 meV per atom in the energies of some with Mn, and of up to 10 meV per atom in the energies of some with Ba. We didn't check this crystal or its elements' references for such a step. One could make its cell and energy wrong."], "values": {"volume_Å3_per_atom": 23.06, "density_g_per_cm3": 5.72, "formation_energy_eV_per_atom": -0.99, "band_gap_eV": 0.55, "least_direct_gap_eV": 0.77, "magnetic_order": "antiferromagnetic", "net_spin_moment_μB_per_formula_unit": 0.0, "largest_atomic_spin_moment_μB": 3.92}, "structure": {"cell": {"a": 4.145, "c": 13.423}, "sites": [["Ba", "2a", 0, 0, 0], ["Mn", "4d", 0, 0.5, 0.25], ["As", "4e", 0, 0, 0.3598]], "relaxed_in": "r²SCAN+D4", "starting_structure": "a calculated one from the Materials Project", "before_relaxation": {"space_group": "I4/mmm", "cell": {"a": 4.264, "c": 13.381}, "sites": [["Ba", "2a", 0, 0, 0], ["Mn", "4d", 0, 0.5, 0.25], ["As", "4e", 0, 0, 0.3619]]}}, "notes_on_the_results": {"notes": ["Relaxed BaMn₂As₂: space group I4/mmm, 5 atoms in the primitive cell, 23.06 Å³ per atom, 5.72 g/cm³", "Neighbours: Ba has 8 As at 3.48 Å [BaAs₈ cube]. Mn has 4 As at 2.54 Å and 4 Mn at 2.93 Å [MnAs₄ tetrahedron]. As has 4 Mn at 2.54 Å and 4 Ba at 3.48 Å. The shortest Ba–Mn distance is 3.94 Å.", "DFT ends in this structure both from the starting structure and from a learned potential's guess.", "Formation energy: −0.990 eV per atom, from bcc Ba (space group Im-3m), antiferromagnetic δ-Mn (space group Im-3m, not its usual form) and grey As (space group R-3m).", "Magnetism: antiferromagnetic, with no net moment. Spins are opposed in all of the Mn–Mn pairs at 2.93 Å and in none at 4.15 Å. The spins form alternating (101) layers, 2.0 Å apart. The moments within atomic spheres, whose radii are about 0.4 of each atom's shortest bond and so grow with it, are Mn ±3.92 μB.", "This is the lowest state found from seven collinear starts. On the structure relaxed from parallel spins, rougher runs with fewer k-points give the states these energies in meV per Mn, by the share of Mn–Mn pairs that are opposed: this order (all at 3.00 Å and all at 6.62 Å), −417; all at 3.00 Å and none at 6.62 Å, −399; half at 3.00 Å and all at 6.62 Å, −320; half at 3.00 Å and none at 6.62 Å, −309; parallel, 0. With each relaxed and with the full k-points, this state lies 449 meV per Mn below parallel spins. The list leaves out further states, from −267 up. In the list, the state at 0 is a metal.", "Band gap (r²SCAN+D4): 0.55 eV, indirect, from Γ to a point near k = (0, 0, 0.64). The least direct gap is 0.77 eV, at a point near k = (0, 0, 0.64). Here k is in the reciprocal axes of the conventional cell."]}, "run_times": {"this_calculation": ["r²SCAN+D4 single point, 10 runs (spin-polarised): from 7 s (5 atoms, 72 k-points) to 34 s (5 atoms, 800 k-points) on 4 vCPUs, summing to 2.5 min.", "r²SCAN+D4 single point (10 atoms, 144 k-points, spin-polarised, light settings): 6 s on 16 vCPUs (AMD EPYC).", "r²SCAN+D4 relaxation, 3 runs (5 atoms, spin-polarised): from 12 s (147 k-points, 4 steps) to 25 s (400 k-points, 8 steps) on 4 vCPUs (AMD EPYC), summing to 49 s.", "r²SCAN+D4 relaxation, 2 runs (spin-polarised): 6 s (5 atoms, 400 k-points, 3 steps) and 15 s (10 atoms, 144 k-points, 6 steps) on 16 vCPUs.", "r²SCAN+D4 single point with band energies, 2 runs (5 atoms, 400 k-points, spin-polarised): 12 s (bands at 10 k-points) and 36 s (bands at 112 k-points) on 4 vCPUs (AMD EPYC).", "Together these used 24 vCPU-minutes."]}}